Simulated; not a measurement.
{"formula": "Cu2Ti3P6TeO24", "space_group": "R3", "property": "Bader charges", "method": {"name": "r²SCAN, with Bader's analysis of the density", "program": "our DFT code", "known_error": "In our tests on over 100 crystals, our DFT code's and VASP's mean charges of an element differed by 0.01 e in the median, and by about 0.3 e at most, in perchlorates, where our DFT code's match a calculation with all the electrons."}, "notes": ["A Bader charge is not an oxidation state: in a salt it's usually smaller, and in an alloy it also counts how the atoms share the space.", "Our own script averages the atoms' charges, and gives any maximum of the density on a bond between two like atoms of a non-metal or metalloid to those atoms.", "The values leave out spin–orbit coupling.", "The remaining notes are on the crystal's structure and ground state.", "r²SCAN binds monovalent Cu in oxides too weakly against divalent Cu and the metal, by about 0.1 eV for each Cu atom in our test against measurement. So it makes Cu₂O unstable against CuO and Cu, though the real one is stable.", "r²SCAN puts Cu's and Ag's filled d levels too high, so such a compound's gap is typically 0.8 to 1.5 eV too narrow, and can close."], "values": {"mean_charges_e": {"Cu": 0.9, "Ti": 2.45, "P": 3.9, "Te": 2.63, "O": -1.47}, "mean_basin_volumes_Å3": {"Cu": 13.9, "Ti": 6.8, "P": 2.8, "Te": 13.2, "O": 15.5}}, "structure": {"cell": {"a": 8.662, "c": 21.148}, "sites": [["Cu", "3a", 0, 0, 0.0009], ["Cu", "3a", 0, 0, 0.4949], ["Ti", "3a", 0, 0, 0.1374], ["Ti", "3a", 0, 0, 0.3528], ["Ti", "3a", 0, 0, 0.6378], ["P", "9b", 0.0011, 0.2981, 0.7442], ["P", "9b", 0.0112, 0.72, 0.2465], ["Te", "3a", 0, 0, 0.8547], ["O", "9b", 0.0093, 0.816, 0.1858], ["O", "9b", 0.0032, 0.1871, 0.6882], ["O", "9b", 0.0287, 0.8332, 0.3038], ["O", "9b", -0.0029, 0.1765, 0.4097], ["O", "9b", 0.0363, 0.8297, 0.9221], ["O", "9b", 0.1331, 0.446, 0.4735], ["O", "9b", 0.1771, 0.4769, 0.7433], ["O", "9b", 0.1705, 0.6879, 0.2431]], "relaxed_in": "r²SCAN", "starting_structure": "a calculated one from the Materials Project"}, "ground_state": {"method": "r²SCAN", "program": "our DFT code", "energy_above_hull_meV_per_atom": 62, "magnetic_order": "none"}, "run_times": {"this_property": ["Our DFT code, r²SCAN single point with Bader charges (36 atoms, 98 k-points): 29 s on 16 vCPUs (AMD EPYC)."]}}